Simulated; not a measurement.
{"material": "Cmce Ga(100) on R-3m Bi(0001)", "family": "joints between two conductors", "design": {"substrate": "Bi", "film": "Ga", "fit": 1}, "method": "One abrupt interface between two stoichiometric slabs in vacuum, at 0 K, with the film strained to the substrate. Indices are on the axes of each space group's standard setting. Each crystal was relaxed beforehand in r²SCAN+rVV10 in VASP. The learned potential PET-MAD ranked its faces and endings, and with D3 chose the arrangement, and but for magnetic metals and some other magnets set the film's thinning and inner displacements and each slab's far face, which DFT holds as they are. r²SCAN+rVV10 in our DFT code (PAW, 480 eV, dipole correction) relaxed up to 6 Å on each side of the interface, and the same atoms of each slab alone, for up to three pairs of endings. The values are those of the pair with the highest work of separation less the cost of its two cuts, which is the potential's less what the bare slabs gain in DFT.", "check_against_measurements": {"summary": "The works were compared with published values for 30 pairs. The 6 pairs of solid elements, whose values rest on estimated surface energies, were 0.27 J/m² off (root mean square), but the 24 of a metal on a carbide, nitride or boride, mostly measured as liquid drops and then raised by 28% (the median by which the solid metals' calculated surface energies exceed their liquids' measured surface tensions), were 1.3 J/m² too high on average, and their differences hardly beat predicting none (1.15 against 1.26 J/m²). The work functions of 41 faces, nearly all of elements, were 0.31 eV off, and 0.11 eV too low on average. Works between other compounds, and the distance, are unchecked. About a fifth of the library was added after this comparison: most of its magnets, ordered alloys and semimetals, every crystal of over 24 atoms, and those with Pr, Nd or a noble gas.", "properties": {"work of separation": {"bar": "missed, with an error in a change of 1.18 J/m², against a bar of 0.45 and 1.44 for predicting no change", "least_change_taken_as_resolved": "1.45 J/m²"}, "contact potential": {"bar": "missed, with an error in a change of 0.41 eV, against a bar of 0.30 and 0.82 for predicting no change", "least_change_taken_as_resolved": "0.45 eV"}}}, "warnings": ["Nothing tests how far the two crystals would react in time, or whether this interface could be grown. Other faces, endings or oxygen contents can give very different values."], "caution": "Some of these results are doubtful; see the notes after them.", "substrate": {"formula": "Bi", "space_group": "R-3m", "lattice_lengths_A": [4.524, 4.524, 12.052], "face": "(0001)", "cells_in_the_ending": 1, "outer_planes_before_relaxing": "Bi, Bi at 1.6 Å", "bare_work_function_eV": 4.14}, "film": {"formula": "Ga", "space_group": "Cmce", "lattice_lengths_A": [4.465, 7.564, 4.483], "face": "(100)", "cells_in_the_ending": 1, "outer_planes_before_relaxing": "Ga₄, Ga₄ at 2.2 Å", "note": "The lattice lengths are the unstrained crystal's, and the bare levels the strained film's.", "bare_work_function_eV": 4.57}, "fit": "1 cell of Ga(100) on 2 of Bi(0001), with [001] along [1-210], in 35.4 Å² and 36 atoms; the film is strained by +3.6% and +0.9% in the plane and −2.9% along its normal", "values": {"work_of_separation_J_per_m2": 0.64, "shortest_distance_across_A": 3.12, "contact_potential_eV": 0.43}, "standard_errors": {}, "definitions": {"work_of_separation_J_per_m2": "The energy to part the interface into two relaxed slabs, with the film still strained.", "shortest_distance_across_A": "The shortest distance between an atom of the substrate and one of the film.", "contact_potential_eV": "The film's work function less the substrate's, on the bare faces that join."}, "search": ["the learned potential PET-MAD, with D3's dispersion, relaxed 32 placings, and has a work of separation of 0.69 J/m² for this one", "Bi ends, before relaxing and in one cell of its face, in Bi, Bi at 1.6 Å", "Ga ends, before relaxing and in one cell of its face, in Ga₄, Ga₄ at 2.2 Å"], "other_endings": [], "bonding": "shortest distance across 3.12 Å (Ga–Bi, the film's atom first); contacts within 1.17 times their covalent radii and 0.7 Å of both atoms' shortest: Ga–Bi 11.3 per nm² at 3.12–3.16 Å", "structure": {"cell_A": [[4.524, 0.0, 0.0], [0.0, 7.835, 0.0], [0.0, 0.0, 38.4]], "symbols": "Bi Bi Bi Bi Bi Bi Bi Bi Bi Bi Bi Bi Ga Ga Ga Ga Ga Ga Ga Ga Ga Ga Ga Ga Ga Ga Ga Ga Ga Ga Ga Ga Ga Ga Ga Ga", "substrate_atoms": 12, "positions_from_the_learned_potential_A": [[4.52, 2.62, 7.62], [2.25, 3.92, 9.22], [2.26, 1.3, 11.77], [0.01, 2.64, 13.39], [0.02, 7.74, 15.74], [2.25, 1.28, 17.4], [2.26, 6.53, 7.62], [4.52, 0.01, 9.22], [4.52, 5.22, 11.77], [2.25, 6.55, 13.38], [2.23, 3.83, 15.74], [4.52, 5.2, 17.41], [4.31, 2.94, 30.78], [0.16, 5.51, 30.77], [2.04, 1.59, 30.77], [2.42, 6.86, 30.77], [4.08, 6.96, 28.56], [0.39, 1.5, 28.56], [1.82, 5.41, 28.55], [2.65, 3.04, 28.56], [4.15, 3.02, 26.38], [0.32, 5.45, 26.38], [1.88, 1.52, 26.38], [2.58, 6.93, 26.38], [4.19, 6.93, 24.23], [0.28, 1.53, 24.22], [1.92, 5.44, 24.22], [2.54, 3.01, 24.23], [4.12, 3.07, 22.1], [0.37, 5.47, 22.02], [1.84, 1.55, 22.03], [2.61, 6.99, 22.1], [4.23, 7.03, 19.91], [0.22, 1.7, 19.82], [2.0, 5.61, 19.82], [2.5, 3.11, 19.92]], "relaxed_positions_A": [[4.52, 2.62, 7.62], [2.25, 3.92, 9.22], [2.26, 1.3, 11.77], [0.01, 2.66, 13.41], [0.01, 7.67, 15.77], [2.24, 1.21, 17.45], [2.26, 6.53, 7.62], [4.52, 0.01, 9.22], [4.52, 5.22, 11.77], [2.25, 6.58, 13.41], [2.24, 3.75, 15.77], [4.53, 5.13, 17.45], [4.31, 2.95, 30.78], [0.17, 5.52, 30.78], [2.05, 1.6, 30.78], [2.42, 6.87, 30.77], [4.09, 6.97, 28.56], [0.39, 1.51, 28.56], [1.83, 5.42, 28.55], [2.65, 3.05, 28.56], [4.15, 3.03, 26.38], [0.32, 5.45, 26.38], [1.89, 1.53, 26.38], [2.58, 6.94, 26.38], [4.18, 6.94, 24.25], [0.31, 1.53, 24.23], [1.9, 5.45, 24.23], [2.56, 3.02, 24.25], [4.09, 3.06, 22.13], [0.4, 5.46, 22.03], [1.82, 1.54, 22.03], [2.64, 6.98, 22.13], [4.21, 7.03, 19.91], [0.21, 1.71, 19.82], [2.01, 5.63, 19.82], [2.53, 3.11, 19.91]], "largest_force_eV_per_A": 0.01}, "notes_on_the_results": {"warnings": ["Bi has few states at its Fermi level, which its faces, strain or doping can therefore move, and it's calculated without spin–orbit coupling."]}, "run_times": ["structure search with the learned potential PET-MAD and D3 (36 atoms): 93 s on 16 vCPUs (AMD EPYC).", "r²SCAN+rVV10 relaxation of a slab in our DFT code, 3 runs (12 to 36 atoms): 23 to 81 s each on 16 vCPUs (AMD EPYC, Intel Xeon).", "r²SCAN+rVV10 single point of a slab in our DFT code, 3 runs (12 to 36 atoms): 49 to 130 s each on 16 vCPUs (AMD EPYC, Intel Xeon)."]}